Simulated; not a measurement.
{"formula": "K3AlSb2", "space_group": "Ibam", "property": "refractive index and optical absorption", "method": {"name": "r²SCAN+rVV10 by independent particles, moved to HSE06's gap, without excitons, local fields, phonons or spin–orbit coupling", "program": "dft", "known_error": "In our tests on 54 crystals with direct gaps over 1.2 eV, it missed the refractive index measured below the gap by 3% on average, while Abbe numbers were about a quarter too high, and absorption near the edge was often only half the measured."}, "notes": ["If p, d or f levels of Sb form a band edge, spin–orbit coupling mixes them, which can brighten a weak or forbidden transition, though not one that parity forbids.", "The onsets share the error of HSE06's gap. In our tests on 150 semiconductors to which it gave 1 to 4 eV, HSE06 missed the measured gap by 0.3 eV on average, and was up to about 1 eV too narrow in ionic ones.", "The remaining notes are on the crystal's structure and ground state.", "The gap in r²SCAN+rVV10 is typically 20 to 30% too narrow, by our tests."], "caution": "Some of these results are doubtful; see the notes after them.", "values": {"refractive_index_at_long_wavelengths": 2.61, "electronic_permittivity": 6.82, "refractive_index_at_589_nm": 3.22, "refractive_index_at_589_nm_by_polarisation": {"along a": 3.33, "along b": 3.07, "along c": 3.27}, "birefringence_at_long_wavelengths": 0.153, "birefringence_at_589_nm": 0.268, "abbe_number": null, "onset_of_direct_absorption_at_1_per_μm_eV": 1.83, "onset_above_band_gap_eV": 0.28, "onset_of_direct_absorption_at_10_per_μm_eV": 2.05, "direct_absorption_at_589_nm_per_μm": 10, "efficiency_of_an_ideal_solar_cell_0.5_μm_thick_by_direct_absorption_percent": 21.8}, "structure": {"cell": {"a": 8.394, "b": 14.85, "c": 7.105}, "sites": [["K", "4a", 0, 0, 0.25], ["K", "8j", 0.1977, 0.3234, 0], ["Al", "4b", 0.5, 0, 0.25], ["Sb", "8j", 0.1857, 0.5941, 0]], "relaxed_in": "r²SCAN+rVV10", "starting_structure": "a calculated one, made by putting other elements into a structure from the Materials Project or the Crystallography Open Database and relaxing it with the learned potential PET-OMat"}, "ground_state": {"method": "r²SCAN+rVV10", "program": "dft", "energy_above_hull_meV_per_atom": 0, "magnetic_order": "none"}, "notes_on_the_results": {"notes": ["Every transition is moved up by 0.28 eV, which makes the least direct gap 1.60 eV, as in HSE06. The band gap in HSE06 is 1.55 eV, and without phonons nothing is absorbed between the two.", "The transition across r²SCAN+rVV10's least direct gap, at Γ, is forbidden or nearly so: its Kane energy 2|p|²/m is under 0.01 eV. The first transition at that point whose mean Kane energy is 1 eV or more lies 0.22 eV higher.", "The polarisations' onsets lie close together: their spread, from where one reaches 1 per μm to where all do, is 0.01 eV.", "Up to 9 eV, the mean ε₂, smoothed by 0.1 eV, has a peak of 11 at 3.6 eV.", "Light of 589 nm lies above the direct gap, so the index there is the real part of a complex one, which we haven't tested and which can change fast with the wavelength. The mean index doesn't rise from 656 nm to 486, where it is 3.30 and 3.26, so it has no Abbe number.", "Sunlight (AM1.5G) offers 27.4 mA/cm² above the band gap of 1.55 eV, of which a film 500 nm thick on a mirror, with no reflection at its front, absorbs 19.1 by direct transitions. With only the radiative loss of a perfect absorber with that gap, a film's efficiency would be 21.8%.", "Spin–orbit coupling, which is left out, narrows the least direct gap by 0.06 eV, and may move the onsets by as much."]}, "run_times": {"this_property": ["HSE06 single point with band energies (12 atoms, 32 k-points, bands at 6 k-points): 16 s on 16 vCPUs (AMD EPYC).", "r²SCAN+rVV10 single point with independent-particle optics (12 atoms, 48 k-points, 135 bands, k·p interpolation between the k-points): 43 s on 4 vCPUs (AMD EPYC).", "r²SCAN+rVV10 single point with independent-particle optics (12 atoms, 48 k-points, 1 k-point for the optics, 21 empty bands): 30 s on 4 vCPUs (AMD EPYC).", "Together these used 9.1 vCPU-minutes."]}}